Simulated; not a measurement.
{"formula": "K2ZnGeBr6", "space_group": "R3", "property": "electric field gradients and quadrupole couplings", "method": {"name": "r²SCAN+rVV10", "program": "dft", "known_error": "In our tests on 74 crystals, 83 quadrupole couplings of various elements lay typically 10% from the measured ones, and within 25% four times in five, though small ones can be far off."}, "notes": ["The gradients are for atoms at rest. Vzz is the tensor's principal value of largest size. A coupling is the size of eQVzz/h, for the isotope's tabulated quadrupole moment Q (Stone, IAEA, INDC(NDS)-0833, 2021). A site's number counts its element's sites in the structure's order.", "The remaining notes are on the crystal's structure and ground state.", "The gap of a halide in r²SCAN+rVV10 is typically 25 to 35% too narrow, by our tests."], "caution": "The crystal's structure or ground state is in some doubt; see the notes after the results.", "values": {"sites": {"K1": {"Vzz_1e21_V_per_m2": 1.01, "asymmetry": 0.0, "isotope": "39K", "quadrupole_coupling_size_MHz": 1.48, "highest_NQR_line_MHz": 0.739}, "K2": {"Vzz_1e21_V_per_m2": 0.11, "asymmetry": 0.0, "isotope": "39K", "quadrupole_coupling_size_MHz": 0.161, "highest_NQR_line_MHz": 0.08}, "Zn": {"Vzz_1e21_V_per_m2": 13.0, "asymmetry": 0.0, "isotope": "67Zn", "quadrupole_coupling_size_MHz": 38.2, "highest_NQR_line_MHz": 11.5}, "Ge": {"Vzz_1e21_V_per_m2": -3.55, "asymmetry": 0.0, "isotope": "73Ge", "quadrupole_coupling_size_MHz": 16.8, "highest_NQR_line_MHz": 2.8}, "Br1": {"Vzz_1e21_V_per_m2": 26.8, "asymmetry": 0.17, "Vzz_axis": "towards a neighbouring Zn", "isotope": "79Br", "quadrupole_coupling_size_MHz": 200, "highest_NQR_line_MHz": 101}, "Br2": {"Vzz_1e21_V_per_m2": 26.5, "asymmetry": 0.07, "Vzz_axis": "towards a neighbouring Ge", "isotope": "79Br", "quadrupole_coupling_size_MHz": 197, "highest_NQR_line_MHz": 98.8}}}, "structure": {"cell": {"a": 7.551, "c": 20.482}, "sites": [["K", "3a", 0, 0, 0], ["K", "3a", 0, 0, 0.4882], ["Zn", "3a", 0, 0, 0.2316], ["Ge", "3a", 0, 0, 0.765], ["Br", "9b", 0.0697, 0.3325, 0.8807], ["Br", "9b", 0.0908, 0.7497, 0.3708]], "relaxed_in": "r²SCAN+rVV10", "starting_structure": "a calculated one from the Alexandria database"}, "ground_state": {"method": "r²SCAN+rVV10", "program": "dft", "energy_above_hull_meV_per_atom": 60, "magnetic_order": "none"}, "notes_on_the_results": {"notes": ["By Löwdin's projections, Br1's p orbital along the axis of Vzz holds 1.74 electrons, and the two across it 1.94 each on average; Br2's p orbital along the axis of Vzz holds 1.62 electrons, and the two across it 1.93 each on average. These counts move charge from anions to cations, so they compare only between sites with like neighbours, and to about 0.03 electron. In our tests such counts followed large changes of a gradient, but not always those of about 10%.", "The remaining notes are on the crystal's structure and ground state.", "The crystal's relaxation moved far from the starting structure."]}, "run_times": {"this_property": ["r²SCAN+rVV10 single point with electric field gradients (10 atoms, 5×5×5 k-mesh): 72 s on 4 vCPUs (Intel Xeon).", "r²SCAN+rVV10 single point (10 atoms, 5×5×5 k-mesh): 63 s on 4 vCPUs (Intel Xeon).", "Together these used 9.0 vCPU-minutes."]}}